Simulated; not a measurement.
{"formula": "Cd2V2O7", "space_group": "C2/m", "property": "electronic permittivity and Born charges", "method": {"name": "HSE06 perturbation theory, with the ions held, on the structure from r²SCAN", "program": "dft", "known_error": "In our tests of HSE06 on 19 crystals without moments, the electronic permittivity was typically 2% from the measured one, and at worst 35% too low."}, "notes": ["The indices and the reflectance, at normal incidence, hold well below the gap and above the vibrations, and the polarisability is by Clausius and Mossotti's relation. A single permittivity is a mean over directions, and the single index and the reflectance follow from the mean electronic permittivity. The principal indices are listed lowest first, and the birefringence is their spread.", "Tensors have x along a and y in the plane of a and b, and a Born tensor is that of the atom at its site's listed position, with a row for each direction of the field. An element's sites are numbered in the structure's order.", "The structure's stability wasn't tested in HSE06.", "The remaining notes are on the crystal's structure and ground state.", "In our tests on thirteen oxides of pentavalent V, the gap in r²SCAN was from 13% narrower than the measured one to 30% wider, and more often wider."], "structure": {"cell": {"a": 7.049, "b": 9.028, "c": 4.991, "beta": 103.09}, "sites": [["Cd", "4g", 0, 0.3059, 0], ["V", "4i", 0.2267, 0, 0.4083], ["O", "2c", 0, 0, 0.5], ["O", "4i", 0.3949, 0, 0.7113], ["O", "8j", 0.2376, 0.1552, 0.2203]], "relaxed_in": "r²SCAN", "starting_structure": "a calculated one from the Materials Project"}, "values": {"electronic_permittivity": 3.97, "refractive_index": 1.99, "principal_refractive_indices": [1.976, 1.991, 2.011], "birefringence": 0.035, "reflectance_below_the_gap": 0.11, "electronic_polarisability_Å3_per_formula_unit": 18.4, "electronic_permittivity_tensor": [[4.02, 0, 0.04], [0, 3.9, 0], [0.04, 0, 3.99]], "born_charges_e": [{"site": "Cd", "mean": 2.81, "tensor": [[2.61, 0, 0.12], [0, 2.83, 0], [0.11, 0, 2.99]]}, {"site": "V", "mean": 4.75, "tensor": [[5.43, 0, -0.22], [0, 4.34, 0], [-0.19, 0, 4.49]]}, {"site": "O1", "mean": -2.61, "tensor": [[-6.29, 0, 1.6], [0, -0.58, 0], [1.59, 0, -0.97]]}, {"site": "O2", "mean": -2.12, "tensor": [[-2.05, 0, -1.42], [0, -1.05, 0], [-1.19, 0, -3.25]]}, {"site": "O3", "mean": -2.07, "tensor": [[-1.42, -0.32, 0.36], [-0.22, -2.92, 1.55], [0.24, 1.56, -1.87]]}]}, "ground_state": {"method": "r²SCAN", "program": "dft", "energy_above_hull_meV_per_atom": 0, "magnetic_order": "none"}, "run_times": {"this_property": ["HSE06 single point (11 atoms, 16 k-points): 9 s on 16 vCPUs (AMD EPYC).", "HSE06 DFPT permittivity and Born charges with their ground state (11 atoms, 16 k-points, further k-points of its own for the field's response): 37 s on 16 vCPUs (AMD EPYC).", "Together these used 12 vCPU-minutes."]}}